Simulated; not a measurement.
{"formula": "K2Pt(IO3)6", "space_group": "R-3", "property": "band gap under pressure", "method": {"name": "r²SCAN, from cells of slightly less and more volume with the shape and atoms relaxed, at 0 K", "program": "dft", "known_error": "In our tests of r²SCAN on nine mostly stiff crystals without moments, the gap's dE/d ln V was on average 1.0 eV from the measured one and its dE/dP 7 meV per GPa, though a soft crystal's error per GPa can be many times that."}, "notes": ["The slopes leave out spin–orbit coupling, which can change them.", "The remaining notes are on the crystal's structure and ground state.", "In our tests on compounds of Rh, Ir, Pd, Pt or Au with oxygen or a halogen, the gap in r²SCAN was typically 30 to 50% narrower than HSE06's, which may itself be too wide.", "With spin–orbit coupling a gap in r²SCAN is usually too narrow, so it needn't be nearer the real one than the gap without."], "caution": "Some of these results are doubtful; see the notes after them.", "structure": {"cell": {"a": 11.241, "c": 11.403}, "sites": [["K", "6c", 0, 0, 0.3247], ["Pt", "3a", 0, 0, 0], ["I", "18f", 0.0182, 0.4093, 0.7749], ["O", "18f", 0.0536, 0.5716, 0.3607], ["O", "18f", 0.0744, 0.9121, 0.108], ["O", "18f", 0.0672, 0.5399, 0.119]], "relaxed_in": "r²SCAN", "starting_structure": "a calculated one from the Materials Cloud three-dimensional crystals database, as copied in the data set Massive Atomic Diversity"}, "values": {"gap_slope_with_pressure_meV_per_GPa": 10.2, "gap_slope_with_log_volume_eV": -0.29, "least_direct_gap_slope_with_log_volume_eV": -0.55, "hydrostatic_bulk_modulus_GPa": 28.7}, "ground_state": {"method": "r²SCAN", "program": "dft", "energy_above_hull_meV_per_atom": 0, "band_gap_eV": 2.93, "band_gap_with_spin_orbit_eV": 2.72, "magnetic_order": "none"}, "notes_on_the_results": {"notes": ["With 2% less and more volume (steps of 0.02 in ln V), and the shape and atoms relaxed, the pressure changes by +0.61 and −0.53 GPa, which is a bulk modulus of 28.7 GPa. Each 1% of volume changes a by 0.28% and c by 0.43%.", "The r²SCAN gap changes by +6 meV when squeezed and by −5 meV when stretched, so dE/d ln V is −0.29 eV and dE/dP is 10.2 meV per GPa.", "The least direct gap changes by +11 meV when squeezed and by −11 meV when stretched, so its dE/d ln V is −0.55 eV and its dE/dP is 19.1 meV per GPa.", "A slope of under 1 eV in the volume is within the method's error, so even its sign is unsure."]}, "run_times": {"this_property": ["r²SCAN relaxation in a fixed cell, 5 runs (27 atoms, 5×5×5 k-mesh): from 18 s (4 steps) to 44 s (7 steps) on 16 vCPUs (AMD EPYC), summing to 2.6 min.", "r²SCAN single point with band energies, 3 runs (27 atoms, 3×3×3 k-mesh, bands at 29 k-points): 8 to 11 s each on 16 vCPUs (AMD EPYC), summing to 29 s.", "Together these used 49 vCPU-minutes."]}}